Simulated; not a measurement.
{"formula": "BaBiBSe4", "space_group": "P2_1/m", "property": "band gap", "method": {"name": "HSE06, without phonons or spin–orbit coupling, but for the values that name the coupling", "program": "dft", "known_error": "In our tests on 56 compounds of Tl, Pb or Bi, HSE06 without spin–orbit coupling missed the measured gap by 0.5 eV on average, and was usually too wide."}, "notes": ["HSE06's band edges were sought on its k-mesh, at points where the ground state's bands lie at or near their edges, and where its own levels pointed to a narrower gap. So a place that symmetry doesn't fix is usually taken from those bands, and is only rough.", "The change that spin–orbit coupling makes to the gap is from HSE06 made self-consistent with it.", "In our tests on 16 gaps under 4 eV, HSE06 with the coupling was 0.2 eV narrower than measured on average, and it can be 1 eV narrower in an ionic crystal.", "Coordinates of k are in the reciprocal axes of the conventional cell."], "structure": {"cell": {"a": 6.606, "b": 6.713, "c": 8.621, "beta": 108.46}, "sites": [["Ba", "2e", 0.2136, 0.25, 0.4286], ["Bi", "2e", 0.2605, 0.25, 0.9582], ["B", "2e", 0.707, 0.25, 0.8086], ["Se", "2e", 0.8906, 0.25, 0.0549], ["Se", "2e", 0.8985, 0.25, 0.6555], ["Se", "4f", 0.4911, 0.5062, 0.2372]], "relaxed_in": "r²SCAN+rVV10", "starting_structure": "a calculated one from the Alexandria database"}, "values": {"band_gap_eV": 1.81, "gap_type": "indirect", "valence_top_at": "zone-boundary point k = (0.5, 0, −0.5)", "conduction_bottom_at": "near k = (0, 0.38, 0.5)", "least_direct_gap_eV": 1.89, "least_direct_gap_at": "zone-boundary point k = (0.5, 0, −0.5)", "band_gap_with_spin_orbit_eV": 1.45, "least_direct_gap_with_spin_orbit_eV": 1.58}, "ground_state": {"method": "r²SCAN+rVV10", "program": "dft", "energy_above_hull_meV_per_atom": 42, "band_gap_eV": 1.45, "band_gap_with_spin_orbit_eV": 1.11, "magnetic_order": "none"}, "run_times": {"this_property": ["HSE06 single point with band energies (14 atoms, 54 k-points, bands at 11 k-points): 33 s on 32 vCPUs (AMD EPYC).", "HSE06 single point with band energies (14 atoms, 12 k-points, bands at 3 k-points): 22 s on 16 vCPUs (AMD EPYC).", "HSE06+SOC single point with band energies (14 atoms, 12 k-points, bands at 3 k-points): 88 s on 32 vCPUs (AMD EPYC).", "Together these used 70 vCPU-minutes."]}}